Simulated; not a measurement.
{"formula": "Pr3Sb5O12", "space_group": "I-43m", "property": "band gap under pressure", "method": {"name": "r²SCAN, from cells of slightly less and more volume with the shape and atoms relaxed, at 0 K", "program": "our DFT code", "known_error": "In our tests of r²SCAN on nine mostly stiff crystals without moments, the gap's dE/d ln V was on average 1.0 eV from the measured one and its dE/dP 7 meV per GPa, though a soft crystal's error per GPa can be many times that; none of those tests used our PAW files with 4f in the core."}, "notes": ["The slopes leave out spin–orbit coupling, which can change them.", "The remaining notes are on the crystal's structure and ground state.", "Pr is calculated as trivalent, with its 4f electrons held in the core, so their moment and levels are left out. Its PAW file is pslibrary's, regenerated with an added f projector that was set by agreement with VASP.", "Pr's filled 4f level can really lie above the anions' bands, and narrow the gap greatly.", "The gap in r²SCAN is usually too narrow, unless a real 4f level lies inside it.", "The ground state's values with spin–orbit coupling are our DFT code's without it, plus the changes that VASP finds in r²SCAN, since our DFT code can't add it with our PAW files that hold 4f electrons in the core."], "caution": "Some of these results are doubtful; see the notes after them.", "values": {"gap_slope_with_pressure_meV_per_GPa": null, "gap_slope_with_log_volume_eV": null, "least_direct_gap_slope_with_log_volume_eV": null, "hydrostatic_bulk_modulus_GPa": 61.8}, "structure": {"cell": {"a": 11.112}, "sites": [["Pr", "12d", 0.25, 0.5, 0], ["Sb", "8c", 0.2476, 0.2476, 0.2476], ["Sb", "12e", 0.2797, 0, 0], ["O", "24g", 0.0971, 0.0971, 0.3897], ["O", "24g", 0.138, 0.138, 0.6671]], "relaxed_in": "r²SCAN", "starting_structure": "a measured one from the Crystallography Open Database"}, "ground_state": {"method": "r²SCAN", "program": "our DFT code", "energy_above_hull_meV_per_atom": 0, "band_gap_eV": 3.65, "band_gap_with_spin_orbit_eV": 3.63, "magnetic_order_without_4f_moments": "none"}, "notes_on_the_results": {"notes": ["With 2% less and more volume (steps of 0.02 in ln V), and the shape and atoms relaxed, the pressure changes by +1.29 and −1.18 GPa, which is a bulk modulus of 61.8 GPa.", "The r²SCAN gap changes by −58 meV when squeezed and by +36 meV when stretched. Those make no single slope. The squeezed side alone gives a dE/d ln V of 2.90 eV and the stretched side 1.79, and neither counts as a result.", "The least direct gap changes by −60 meV when squeezed and by +45 meV when stretched. Those make no single slope. The squeezed side alone gives a dE/d ln V of 2.99 eV and the stretched side 2.26, and neither counts as a result."]}, "run_times": {"this_property": ["Our DFT code, r²SCAN relaxation in a fixed cell, 3 runs (40 atoms, 4×4×4 k-mesh): from 40 s (4 steps) to 52 s (5 steps) on 16 vCPUs (Intel Xeon), summing to 2.4 min.", "Our DFT code, r²SCAN single point with band energies, 3 runs (40 atoms, 3×3×3 k-mesh, bands at 16 k-points): 17 to 24 s each on 16 vCPUs (Intel Xeon), summing to 64 s.", "Together these used 55 vCPU-minutes."]}}